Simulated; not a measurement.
{"formula": "PdPtCuSn", "space_group": "I-4m2", "property": "plasma frequency and Fermi velocity", "method": {"name": "r²SCAN", "program": "The DFT code and BoltzTraP2 26.3.1", "known_error": "In our tests on 28 metals, its plasma frequencies missed the measured ones by 13% in the median and were mostly too high, most of all in the magnets Fe and FeSn, at 1.7 and 2.6 times the measured."}, "notes": ["BoltzTraP2 interpolated the bands from 301 irreducible k-points. The sums over the Fermi surface are at 300 K, without spin–orbit coupling. The plasma frequency is Drude's, unscreened. All electrons are taken to have one mean free path λ, which isn't calculated. Correlations that make electrons heavier are left out."], "structure": {"cell": {"a": 4.052, "c": 7.508}, "sites": [["Pd", "2a", 0, 0, 0], ["Pt", "2b", 0, 0, 0.5], ["Cu", "2c", 0, 0.5, 0.25], ["Sn", "2d", 0, 0.5, 0.75]], "relaxed_in": "r²SCAN", "starting_structure": "a calculated one from the Alexandria database"}, "values": {"plasma_frequency_eV": 6.77, "rms_fermi_velocity_1e5_m_per_s": 9.18, "resistivity_times_mean_free_path_1e-16_ohm_m2": 10.6, "lowest_plasma_frequency_eV": 5.79, "highest_plasma_frequency_eV": 8.39, "resistivity_times_mean_free_path_along_best_axis_1e-16_ohm_m2": 7.28, "resistivity_times_mean_free_path_along_worst_axis_1e-16_ohm_m2": 13.9}, "ground_state": {"method": "r²SCAN", "program": "dft", "energy_above_hull_meV_per_atom": 38, "magnetic_order": "none"}, "notes_on_the_results": {"notes": ["The plasma frequency is 5.79 eV in the ab plane and 8.39 along c, with a root mean square of 6.77. On their own k-mesh, these sums have 0.32 states per eV and atom at the Fermi level.", "The resistivity times λ is 13.9 × 10⁻¹⁶ Ω m² in the ab plane and 7.28 along c, with a harmonic mean of 10.6."]}, "run_times": {"this_property": ["r²SCAN single point with band energies, 3 runs (4 atoms, 800 k-points): from 15 s (bands at 114 k-points) to 24 s (bands at 301 k-points) on 4 vCPUs (AMD EPYC), summing to 60 s.", "BoltzTraP2, band interpolation and Boltzmann transport, 2 runs (4 atoms, 3 bands): 9 s (114 irreducible k-points) and 9 s (301 irreducible k-points) on 4 vCPUs (AMD EPYC).", "Together these used 5.2 vCPU-minutes."]}}